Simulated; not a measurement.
{"material": "Ru(0001) on B-ended TaB₂(0001) (aluminium diboride structure)", "family": "metal films on ceramics with which they would react", "design": {"metal": "Ru(0001)", "substrate": "TaB2(0001):B"}, "interface": "Ru(0001) on B-ended TaB₂(0001) (aluminium diboride structure)", "metal_structure": "hcp", "model": "A clean film on a clean face, at 0 K. It is strained to a common cell with at least six of its atoms to a layer, and never to a smaller one or a multiple of that, even where the two lattices match, so it usually meets the face at many different sites. The work of adhesion is the work to part them, or twice the metal's surface energy if that is less. The contact angle follows from it by the Young–Dupré equation.", "method": "r²SCAN+rVV10 with PAW at 450 eV, in the DFT code. The learned potential PET-MAD searched for the face's reconstruction and the film's placing, and DFT relaxed the lowest that it found, with the ceramic's lower half held and the film's outer layers rigid. There is no dipole correction. Each material's crystal and surface energy, and an insulator's band edges, were calculated once beforehand, and aren't among this design's timed runs.", "check_against_measurements": {"summary": "This method failed its check. On 45 pairs that would react, changes in the work of adhesion were 1.3 J/m² from those of liquid drops, mostly read at second hand, where 0.45 was allowed and predicting none gives 0.94. Under half of the large changes had the right sign. The drops' works were divided by 0.78, for temperature. A real drop lies on the products of its reaction, while this film lies on the unreacted crystal. The angle was not scored, and the height and any barrier are unchecked.", "properties": {}}, "work_of_adhesion_J_per_m2": 4.78, "work_to_part_J_per_m2": 4.78, "work_to_part_before_sides_relax_J_per_m2": 5.3, "work_to_part_by_PET_MAD_J_per_m2": 3.66, "given_back_as_sides_relax_J_per_m2": {"film": 0.38, "ceramic": 0.13}, "contact_angle_degrees": 62, "metal_surface_energy_J_per_m2": 3.24, "ceramic_surface_energy_mean_of_both_faces_J_per_m2": 2.98, "first_layer_above_highest_ceramic_atom_angstrom": 1.87, "first_layer_to_nearest_ceramic_atom": {"Ru–B": {"least_angstrom": 2.12, "mean_angstrom": 2.2, "film_atoms": 9, "film_atoms_near_the_least": 9, "near_means_within_angstrom": 0.35}, "Ru–Ta": {"least_angstrom": 3.11, "mean_angstrom": 3.8, "film_atoms": 9, "film_atoms_near_the_least": 1, "near_means_within_angstrom": 0.35}}, "in_the_top_angstrom_of_a_cell_of_the_bare_face": "2 B", "area_angstrom2": 57.7, "film_principal_strains": [0.0097, 0.0097], "angle_as_laid_between_film_shortest_in_plane_bond_and_face_shortest_repeat_degrees": 19.1, "k_mesh": [4, 4, 1], "structure_relaxed_by_PET_MAD": {"cell_angstrom": [[-1.543, 8.018, 0.0], [-6.173, -5.346, 0.0], [0.0, 0.0, 27.5]], "elements": ["B", "B", "B", "B", "B", "B", "B", "B", "B", "B", "B", "B", "B", "B", "Ta", "Ta", "Ta", "Ta", "Ta", "Ta", "Ta", "B", "B", "B", "B", "B", "B", "B", "B", "B", "B", "B", "B", "B", "B", "Ta", "Ta", "Ta", "Ta", "Ta", "Ta", "Ta", "B", "B", "B", "B", "B", "B", "B", "B", "B", "B", "B", "B", "B", "B", "Ta", "Ta", "Ta", "Ta", "Ta", "Ta", "Ta", "Ru", "Ru", "Ru", "Ru", "Ru", "Ru", "Ru", "Ru", "Ru", "Ru", "Ru", "Ru", "Ru", "Ru", "Ru", "Ru", "Ru", "Ru", "Ru", "Ru", "Ru", "Ru", "Ru", "Ru", "Ru", "Ru", "Ru", "Ru", "Ru", "Ru", "Ru", "Ru", "Ru", "Ru", "Ru", "Ru"], "positions_angstrom": [[-6.184, -1.737, 13.668], [-4.595, 0.936, 13.729], [-3.06, 3.508, 13.738], [-6.206, 3.532, 13.667], [-3.041, -1.796, 13.666], [-1.602, 0.894, 13.736], [-1.542, 6.235, 13.505], [-4.594, -0.853, 13.678], [-3.086, 1.781, 13.492], [-1.554, 4.499, 13.697], [-4.614, 4.404, 13.678], [-1.497, -0.907, 13.701], [-6.222, -3.554, 13.678], [-6.207, 1.748, 13.704], [-6.167, -0.007, 11.983], [-4.638, 2.682, 11.983], [-3.099, 5.344, 11.984], [-4.631, -2.673, 12.01], [-3.091, -0.009, 11.984], [-1.534, 2.674, 11.983], [0.002, 0.01, 11.983], [-6.166, -1.782, 10.333], [-4.628, 0.891, 10.333], [-3.09, 3.564, 10.334], [-6.175, 3.573, 10.332], [-3.093, -1.786, 10.333], [-1.544, 0.895, 10.333], [-1.544, 6.238, 10.327], [-4.628, -0.897, 10.333], [-3.087, 1.783, 10.325], [-1.541, 4.456, 10.333], [-4.637, 4.458, 10.332], [-1.545, -0.893, 10.333], [-6.168, -3.558, 10.333], [-6.175, 1.785, 10.334], [-6.172, -0.0, 8.665], [-4.629, 2.673, 8.665], [-3.086, 5.346, 8.665], [-4.629, -2.673, 8.665], [-3.086, -0.0, 8.665], [-1.543, 2.673, 8.665], [0.0, 0.0, 8.665], [-6.174, -1.782, 7.003], [-4.63, 0.89, 7.003], [-3.087, 3.563, 7.003], [-6.174, 3.563, 7.003], [-3.087, -1.782, 7.003], [-1.544, 0.89, 7.003], [-1.544, 6.236, 7.003], [-4.629, -0.89, 7.002], [-3.086, 1.782, 7.002], [-1.542, 4.455, 7.002], [-4.629, 4.455, 7.002], [-1.542, -0.89, 7.002], [-6.172, -3.563, 7.002], [-6.172, 1.782, 7.002], [-6.173, -0.0, 5.5], [-4.63, 2.673, 5.5], [-3.086, 5.345, 5.5], [-4.63, -2.673, 5.5], [-3.086, -0.0, 5.5], [-1.543, 2.673, 5.5], [-0.0, -0.0, 5.5], [-7.217, -1.739, 15.661], [-3.084, 1.787, 15.606], [-6.696, -4.453, 15.671], [-5.138, 0.016, 15.668], [-2.532, -0.891, 15.66], [-7.714, 0.897, 15.632], [-4.631, -2.669, 15.062], [-3.595, 4.451, 15.669], [-5.68, 2.645, 15.664], [-2.583, 3.258, 17.747], [-4.606, 1.481, 17.747], [-2.057, 0.618, 17.749], [-6.689, -0.308, 17.738], [-4.129, -1.214, 17.727], [-3.093, 5.958, 17.738], [-6.133, -2.965, 17.726], [-5.156, 4.193, 17.729], [-7.181, 2.382, 17.738], [-7.196, -1.778, 19.872], [-3.081, 1.786, 19.872], [-6.682, -4.451, 19.872], [-5.139, 0.004, 19.872], [-2.567, -0.887, 19.872], [-7.711, 0.895, 19.872], [-4.624, -2.669, 19.872], [-3.596, 4.458, 19.872], [-5.653, 2.677, 19.872], [-2.567, 3.271, 22.0], [-4.624, 1.489, 22.0], [-2.053, 0.598, 22.0], [-6.682, -0.293, 22.0], [-4.11, -1.184, 22.0], [-3.081, 5.943, 22.0], [-6.168, -2.966, 22.0], [-5.139, 4.162, 22.0], [-7.196, 2.38, 22.0]]}, "structure_relaxed_by_DFT": {"cell_angstrom": [[-1.543, 8.018, 0.0], [-6.173, -5.346, 0.0], [0.0, 0.0, 27.5]], "elements": ["B", "B", "B", "B", "B", "B", "B", "B", "B", "B", "B", "B", "B", "B", "Ta", "Ta", "Ta", "Ta", "Ta", "Ta", "Ta", "B", "B", "B", "B", "B", "B", "B", "B", "B", "B", "B", "B", "B", "B", "Ta", "Ta", "Ta", "Ta", "Ta", "Ta", "Ta", "B", "B", "B", "B", "B", "B", "B", "B", "B", "B", "B", "B", "B", "B", "Ta", "Ta", "Ta", "Ta", "Ta", "Ta", "Ta", "Ru", "Ru", "Ru", "Ru", "Ru", "Ru", "Ru", "Ru", "Ru", "Ru", "Ru", "Ru", "Ru", "Ru", "Ru", "Ru", "Ru", "Ru", "Ru", "Ru", "Ru", "Ru", "Ru", "Ru", "Ru", "Ru", "Ru", "Ru", "Ru", "Ru", "Ru", "Ru", "Ru", "Ru", "Ru", "Ru"], "positions_angstrom": [[-6.183, -1.739, 13.634], [-4.607, 0.93, 13.677], [-3.063, 3.524, 13.679], [-6.204, 3.534, 13.634], [-3.044, -1.794, 13.633], [-1.588, 0.891, 13.681], [-1.542, 6.237, 13.473], [-4.601, -0.857, 13.639], [-3.086, 1.782, 13.47], [-1.556, 4.491, 13.655], [-4.615, 4.414, 13.638], [-1.504, -0.899, 13.655], [-6.215, -3.556, 13.636], [-6.197, 1.752, 13.657], [-6.173, -0.017, 11.944], [-4.627, 2.691, 11.946], [-3.1, 5.355, 11.944], [-4.629, -2.673, 11.962], [-3.103, -0.007, 11.946], [-1.529, 2.663, 11.945], [0.016, 0.008, 11.945], [-6.164, -1.782, 10.314], [-4.626, 0.888, 10.324], [-3.09, 3.563, 10.323], [-6.176, 3.571, 10.314], [-3.09, -1.789, 10.314], [-1.542, 0.894, 10.324], [-1.543, 6.236, 10.308], [-4.625, -0.897, 10.314], [-3.086, 1.782, 10.306], [-1.538, 4.455, 10.324], [-4.637, 4.455, 10.313], [-1.545, -0.896, 10.324], [-6.169, -3.557, 10.313], [-6.176, 1.787, 10.324], [-6.172, 0.0, 8.665], [-4.629, 2.673, 8.665], [-3.086, 5.346, 8.665], [-4.629, -2.673, 8.665], [-3.086, 0.0, 8.665], [-1.543, 2.673, 8.665], [0.0, 0.0, 8.665], [-6.174, -1.782, 7.003], [-4.63, 0.89, 7.003], [-3.087, 3.563, 7.003], [-6.174, 3.563, 7.003], [-3.087, -1.782, 7.003], [-1.544, 0.89, 7.003], [-1.544, 6.236, 7.003], [-4.629, -0.89, 7.002], [-3.086, 1.782, 7.002], [-1.542, 4.455, 7.002], [-4.629, 4.455, 7.002], [-1.542, -0.89, 7.002], [-6.172, -3.563, 7.002], [-6.172, 1.782, 7.002], [-6.173, -0.0, 5.5], [-4.63, 2.673, 5.5], [-3.086, 5.345, 5.5], [-4.63, -2.673, 5.5], [-3.086, -0.0, 5.5], [-1.543, 2.673, 5.5], [-0.0, -0.0, 5.5], [-7.222, -1.728, 15.616], [-3.086, 1.786, 15.593], [-6.702, -4.448, 15.623], [-5.134, 0.02, 15.622], [-2.52, -0.89, 15.612], [-7.714, 0.898, 15.614], [-4.631, -2.669, 15.074], [-3.591, 4.444, 15.62], [-5.689, 2.637, 15.615], [-2.578, 3.272, 17.705], [-4.626, 1.485, 17.706], [-2.054, 0.605, 17.705], [-6.692, -0.308, 17.708], [-4.128, -1.205, 17.68], [-3.097, 5.96, 17.707], [-6.144, -2.964, 17.679], [-5.156, 4.188, 17.678], [-7.182, 2.385, 17.71], [-7.201, -1.777, 19.786], [-3.086, 1.786, 19.786], [-6.686, -4.45, 19.786], [-5.143, 0.004, 19.786], [-2.571, -0.886, 19.786], [-7.715, 0.895, 19.786], [-4.629, -2.668, 19.786], [-3.6, 4.459, 19.786], [-5.658, 2.677, 19.786], [-2.571, 3.271, 21.914], [-4.629, 1.489, 21.914], [-2.057, 0.598, 21.914], [-6.686, -0.293, 21.914], [-4.114, -1.184, 21.914], [-3.086, 5.944, 21.914], [-6.172, -2.965, 21.914], [-5.143, 4.162, 21.914], [-7.201, 2.38, 21.914]]}, "notes_on_the_results": {"warnings": ["By PET-MAD's energies of known phases, these two would react, by 0.08 eV an atom. This is their contact before any new phase has grown."]}, "run_times": ["search of a film's placings with PET-MAD (99 atoms): 65 s on 16 vCPUs (AMD EPYC).", "r²SCAN+rVV10 relaxation of a slab, 5 runs (36 to 99 atoms): 54 to 460 s each on 16 vCPUs (Intel Xeon)."]}